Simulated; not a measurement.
{"pair": "Cs–Ta", "atomic_numbers": [55, 73], "series": ["Short-range repulsion between Cs and another atom", "Short-range repulsion between Ta and another atom"], "about": "The energy of two neutral atoms as they're pushed together, over that of the separate atoms in the same method. It sets how an ion scatters and slows in plasma etching, sputtering and implantation. Each value is that of the lowest electronic state found with the nuclei at rest. A real collision can be too fast to stay in that state, and can eject electrons, and in a solid the neighbours change the last few eV.", "method": "All-electron calculations in PySCF, spin-unrestricted, with scalar relativity (spin-free X2C), Gaussian nuclei, density fitting and no spin–orbit coupling. The basis is Dyall's uncontracted all-electron triple-zeta one, to which we added even-tempered diffuse functions, and d and f functions in its gaps. It has no counterpoise correction. Of the functionals, r²SCAN is the main one, and only ωB97M-V has a term for dispersion.", "search": "At each distance r²SCAN searched the spins and the numbers of filled σ, π, δ and φ orbitals, in the like double-zeta basis, with real orbitals and the symmetry C2v. It moved one electron at a time, tried the neighbouring distances' configurations and orbitals, and tried opposite spins on the two atoms. The other methods ranked up to twelve of its configurations within 2 eV of its lowest, in that basis. Its own lowest few and each of theirs were then run in the triple-zeta basis, where each method gives its lowest. They all start from r²SCAN's orbitals, so they can miss a state that it puts higher or lacks, as where Hartree–Fock would part the two spins further, or slide into another of the same symmetry. No solution's stability was tested, so one may be a saddle point, and too high. For each free atom, up to eight within 2 eV were run in every method. A d-block atom was also run from every high-spin filling of its s and d orbitals, and of their hybrids. Under about 100 eV, Hartree–Fock then made a like search of its own for the pair, and gives the lower of its two results. MP2 and CCSD(T) weren't run on that search's states.", "correlated_methods": "CCSD(T) is unrestricted MP2 in the triple-zeta basis, plus the difference between CCSD(T) and MP2 in the double-zeta one, without its highest empty orbitals. For the pair it's the lowest over the configurations that are lowest in r²SCAN, ωB97M-V or MP2. A run with an amplitude over 0.6 has broken down, and isn't counted, for the pair or for an atom. CCSD(T) also needs the same Hartree–Fock determinant in both bases. So under 100 eV it isn't given where a jump in the difference between their MP2 correlation energies suggests otherwise, as at about 0.2% of points. MP2 and CCSD(T) correlate the outer 34 of the 128 electrons, and are given only at distances where a gap still lies between those and the rest. In MP2 tests of four heavy pairs that freeze shallow shells, that raised the repulsion by up to 4% at 20 to 110 eV, and by up to 16% at a few eV.", "formulas": "ZBL, Kr–C and Molière aren't calculations of this pair. They're the general screened Coulomb formulas that simulators of sputtering and implantation use, with the last two on Firsov's screening length, as in SDTrimSP's manual (Mutzke et al., report IPP 2019-02).", "numerical_checks": "A sample of 89 pairs was searched again, about twice as widely. Atoms with open d shells are the hardest to search, and there is one such atom in 39 of those pairs, and two in 14. Of the sample's 1845 distances, the second search was over 0.05 eV lower at 5 (at worst by 0.08 eV, for Mg–La at 2.2 Å, or 4% of its energy of 2.11 eV), and the first at 4 (at worst by 0.12 eV, for Br–Zr at 2 Å, or 7.1% of its energy of -1.67 eV). At 24 test geometries of 12 pairs, a much finer grid, exact integrals on the same density, and dropping fewer nearly dependent functions each moved r²SCAN's repulsion by at most 0.004 eV, and at most 0.7%.", "lab_check": "This sort of pair hasn't been checked against measurements, which we have only for pairs of noble gases. Pairs of noble gases missed our check against 26 curves of 14 pairs, which were fitted to the scattering of fast beams between 1954 and 1974, and mostly come from one review (Leonas, Sov. Phys. Usp. 15, 266 (1973)). At the middles of those curves, from 0.4 to 78 eV, r²SCAN's closest approach is off by a mean 5.4% (the mark was 5%, the signed mean is +3.7% and the worst 13%), CCSD(T)'s by 5.4% and the ZBL formula's by 9.7%. In its changes between pairs, of a mean 0.61 Å, r²SCAN is off by 21% (the mark was a third), with the right sign in 219 of the 222 over 0.1 Å.", "doubts": ["All the methods lack spin–orbit coupling, which is strong in Ta. In rough tests of six pairs with W, Pt, Pb or Bi (smeared r²SCAN without spin, in the double-zeta basis), it raised the repulsion by 8 to 48% at 2 to 5 eV, and moved it by up to 5% near 35 eV, and by at most 0.6% over 200 eV. So the last few eV are probably too low, and the free atom's spin needn't be the real one's.", "Some of these results are doubtful; see the notes after them."], "free_atoms_in_r²SCAN": {"Cs": {"spin": 1, "highest_filled_level_eV": -2.32}, "Ta": {"spin": 3, "highest_filled_level_eV": -4.72}}, "energies_eV": [{"distance_Å": 0.4, "r²SCAN": 8527.8, "LDA": 8506.9, "PBE0": 8522.7, "ωB97M-V": 8527.9, "Hartree–Fock": 8536.1, "MP2": 8535.9, "CCSD(T)": 8536.6, "ZBL": 9571.2, "Kr–C": 8313.3, "Molière": 10094.8}, {"distance_Å": 0.45, "r²SCAN": 5892.6, "LDA": 5875.8, "PBE0": 5889.7, "ωB97M-V": 5894.0, "Hartree–Fock": 5902.6, "ZBL": 6736.8, "Kr–C": 5775.7, "Molière": 7285.2}, {"distance_Å": 0.5, "r²SCAN": 4211.0, "LDA": 4197.7, "PBE0": 4209.4, "ωB97M-V": 4213.2, "Hartree–Fock": 4221.2, "ZBL": 4851.0, "Kr–C": 4104.2, "Molière": 5336.4}, {"distance_Å": 0.6, "r²SCAN": 2309.2, "LDA": 2298.9, "PBE0": 2309.1, "ωB97M-V": 2312.2, "Hartree–Fock": 2322.6, "ZBL": 2651.6, "Kr–C": 2185.8, "Molière": 2955.9}, {"distance_Å": 0.7, "r²SCAN": 1325.0, "LDA": 1316.5, "PBE0": 1325.6, "ωB97M-V": 1328.0, "Hartree–Fock": 1339.4, "ZBL": 1528.1, "Kr–C": 1227.5, "Molière": 1687.1}, {"distance_Å": 0.8, "r²SCAN": 787.8, "LDA": 780.7, "PBE0": 788.7, "ωB97M-V": 790.4, "Hartree–Fock": 801.8, "MP2": 792.2, "CCSD(T)": 795.8, "ZBL": 916.3, "Kr–C": 715.6, "Molière": 983.5}, {"distance_Å": 0.9, "r²SCAN": 490.9, "LDA": 484.9, "PBE0": 491.8, "ωB97M-V": 493.2, "Hartree–Fock": 503.5, "MP2": 494.0, "CCSD(T)": 497.1, "ZBL": 567.2, "Kr–C": 428.5, "Molière": 582.5}, {"distance_Å": 1.0, "r²SCAN": 316.0, "LDA": 310.8, "PBE0": 316.9, "ωB97M-V": 318.0, "Hartree–Fock": 327.5, "MP2": 318.4, "CCSD(T)": 321.1, "ZBL": 360.6, "Kr–C": 261.7, "Molière": 349.3}, {"distance_Å": 1.1, "r²SCAN": 207.1, "LDA": 202.7, "PBE0": 207.9, "ωB97M-V": 208.9, "Hartree–Fock": 217.3, "MP2": 208.7, "CCSD(T)": 211.3, "ZBL": 234.8, "Kr–C": 162.1, "Molière": 211.6}, {"distance_Å": 1.2, "r²SCAN": 138.5, "LDA": 134.8, "PBE0": 139.1, "ωB97M-V": 140.1, "Hartree–Fock": 147.4, "MP2": 139.6, "CCSD(T)": 141.8, "ZBL": 156.1, "Kr–C": 101.6, "Molière": 129.3}, {"distance_Å": 1.3, "r²SCAN": 94.16, "LDA": 90.93, "PBE0": 94.71, "ωB97M-V": 95.76, "Hartree–Fock": 101.5, "MP2": 94.7, "CCSD(T)": 96.83, "ZBL": 105.9, "Kr–C": 64.18, "Molière": 79.51}, {"distance_Å": 1.4, "r²SCAN": 63.88, "LDA": 61.13, "PBE0": 64.17, "ωB97M-V": 65.03, "Hartree–Fock": 70.1, "MP2": 64.19, "CCSD(T)": 65.89, "ZBL": 73.04, "Kr–C": 40.84, "Molière": 49.2}, {"distance_Å": 1.5, "r²SCAN": 43.0, "LDA": 40.65, "PBE0": 43.24, "ωB97M-V": 44.03, "Hartree–Fock": 48.45, "MP2": 43.13, "CCSD(T)": 44.67, "ZBL": 51.19, "Kr–C": 26.14, "Molière": 30.6}, {"distance_Å": 1.6, "r²SCAN": 28.95, "LDA": 26.91, "PBE0": 29.15, "ωB97M-V": 29.9, "Hartree–Fock": 33.8, "MP2": 28.98, "CCSD(T)": 30.35, "ZBL": 36.39, "Kr–C": 16.81, "Molière": 19.12}, {"distance_Å": 1.8, "r²SCAN": 12.89, "LDA": 11.34, "PBE0": 13.05, "ωB97M-V": 13.7, "Hartree–Fock": 16.77, "MP2": 12.89, "CCSD(T)": 13.91, "ZBL": 19.05, "Kr–C": 7.039, "Molière": 7.545}, {"distance_Å": 2.0, "r²SCAN": 5.481, "LDA": 4.286, "PBE0": 5.627, "ωB97M-V": 6.137, "Hartree–Fock": 8.194, "MP2": 5.939, "CCSD(T)": 6.26, "ZBL": 10.36, "Kr–C": 2.985, "Molière": 3.015}, {"distance_Å": 2.2, "r²SCAN": 2.048, "LDA": 1.218, "PBE0": 2.292, "ωB97M-V": 2.658, "Hartree–Fock": 4.041, "MP2": 2.462, "CCSD(T)": 2.736, "ZBL": 5.802, "Kr–C": 1.279, "Molière": 1.217}, {"distance_Å": 2.4, "r²SCAN": 0.372, "LDA": -0.172, "PBE0": 0.678, "ωB97M-V": 1.01, "Hartree–Fock": 2.098, "MP2": 0.834, "CCSD(T)": 1.039, "ZBL": 3.317, "Kr–C": 0.552, "Molière": 0.495}, {"distance_Å": 2.6, "r²SCAN": -0.36, "LDA": -0.925, "PBE0": -0.18, "ωB97M-V": 0.109, "Hartree–Fock": 1.193, "MP2": 0.026, "CCSD(T)": 0.156, "ZBL": 1.926, "Kr–C": 0.24, "Molière": 0.203}, {"distance_Å": 2.8, "r²SCAN": -0.797, "LDA": -1.297, "PBE0": -0.63, "ωB97M-V": -0.372, "Hartree–Fock": 0.755, "MP2": -0.409, "CCSD(T)": -0.318, "ZBL": 1.132, "Kr–C": 0.105, "Molière": 0.084}], "closest_approach": {"about": "The turning point of a head-on collision with that energy in the centre-of-mass frame, by interpolating each method's energies.", "values": [{"energy_eV": 1, "distance_Å": {"r²SCAN": 2.305, "LDA": 2.223, "PBE0": 2.348, "ωB97M-V": 2.402, "Hartree–Fock": 2.672, "MP2": 2.372, "CCSD(T)": 2.407, "ZBL": 2.847, "Kr–C": 2.258, "Molière": 2.244}, "formulas'_errors_in_%_of_r²SCAN's_distance": {"ZBL": 23.5, "Kr–C": -2.0, "Molière": -2.7}, "of_the_methods_but_Hartree–Fock": {"spread_in_%_of_r²SCAN's_distance": 7.9, "against_ZBL": "all stop the atoms closer together"}}, {"energy_eV": 3, "distance_Å": {"r²SCAN": 2.128, "LDA": 2.066, "PBE0": 2.143, "ωB97M-V": 2.172, "Hartree–Fock": 2.288, "MP2": 2.157, "CCSD(T)": 2.179, "ZBL": 2.437, "Kr–C": 1.999, "Molière": 2.001}, "formulas'_errors_in_%_of_r²SCAN's_distance": {"ZBL": 14.5, "Kr–C": -6.1, "Molière": -6.0}, "of_the_methods_but_Hartree–Fock": {"spread_in_%_of_r²SCAN's_distance": 5.3, "against_ZBL": "all stop the atoms closer together"}}, {"energy_eV": 10, "distance_Å": {"r²SCAN": 1.861, "LDA": 1.828, "PBE0": 1.864, "ωB97M-V": 1.879, "Hartree–Fock": 1.944, "MP2": 1.866, "CCSD(T)": 1.883, "ZBL": 2.012, "Kr–C": 1.719, "Molière": 1.739}, "formulas'_errors_in_%_of_r²SCAN's_distance": {"ZBL": 8.1, "Kr–C": -7.6, "Molière": -6.6}, "of_the_methods_but_Hartree–Fock": {"spread_in_%_of_r²SCAN's_distance": 3.0, "against_ZBL": "all stop the atoms closer together"}}, {"energy_eV": 30, "distance_Å": {"r²SCAN": 1.591, "LDA": 1.574, "PBE0": 1.593, "ωB97M-V": 1.599, "Hartree–Fock": 1.634, "MP2": 1.591, "CCSD(T)": 1.603, "ZBL": 1.658, "Kr–C": 1.469, "Molière": 1.504}, "formulas'_errors_in_%_of_r²SCAN's_distance": {"ZBL": 4.2, "Kr–C": -7.7, "Molière": -5.5}, "of_the_methods_but_Hartree–Fock": {"spread_in_%_of_r²SCAN's_distance": 1.8, "against_ZBL": "all stop the atoms closer together"}}, {"energy_eV": 100, "distance_Å": {"r²SCAN": 1.284, "LDA": 1.276, "PBE0": 1.286, "ωB97M-V": 1.289, "Hartree–Fock": 1.304, "MP2": 1.286, "CCSD(T)": 1.292, "ZBL": 1.315, "Kr–C": 1.203, "Molière": 1.253}, "formulas'_errors_in_%_of_r²SCAN's_distance": {"ZBL": 2.4, "Kr–C": -6.3, "Molière": -2.5}, "of_the_methods_but_Hartree–Fock": {"spread_in_%_of_r²SCAN's_distance": 1.2, "against_ZBL": "all stop the atoms closer together"}}, {"energy_eV": 300, "distance_Å": {"r²SCAN": 1.012, "LDA": 1.008, "PBE0": 1.013, "ωB97M-V": 1.014, "Hartree–Fock": 1.021, "MP2": 1.014, "CCSD(T)": 1.016, "ZBL": 1.042, "Kr–C": 0.972, "Molière": 1.03}, "formulas'_errors_in_%_of_r²SCAN's_distance": {"ZBL": 3.0, "Kr–C": -4.0, "Molière": 1.8}, "of_the_methods_but_Hartree–Fock": {"spread_in_%_of_r²SCAN's_distance": 0.8, "against_ZBL": "all stop the atoms closer together"}}, {"energy_eV": 1000, "distance_Å": {"r²SCAN": 0.753, "LDA": 0.752, "PBE0": 0.753, "ωB97M-V": 0.754, "Hartree–Fock": 0.756, "ZBL": 0.782, "Kr–C": 0.737, "Molière": 0.797}, "formulas'_errors_in_%_of_r²SCAN's_distance": {"ZBL": 3.9, "Kr–C": -2.1, "Molière": 5.8}, "of_the_methods_but_Hartree–Fock": {"spread_in_%_of_r²SCAN's_distance": 0.3, "against_ZBL": "all stop the atoms closer together"}}, {"energy_eV": 3000, "distance_Å": {"r²SCAN": 0.555, "LDA": 0.554, "PBE0": 0.555, "ωB97M-V": 0.555, "Hartree–Fock": 0.556, "ZBL": 0.579, "Kr–C": 0.548, "Molière": 0.597}, "formulas'_errors_in_%_of_r²SCAN's_distance": {"ZBL": 4.3, "Kr–C": -1.2, "Molière": 7.6}, "of_the_methods_but_Hartree–Fock": {"spread_in_%_of_r²SCAN's_distance": 0.1, "against_ZBL": "all stop the atoms closer together"}}]}, "momentum_transfer_cross_section": {"about": "The classical scattering integral of 1 − cos θ over the impact area, at that energy in the centre-of-mass frame, by our own quadrature. A calculated curve counts only where it's positive, so the pair's attraction is left out. The nuclear stopping is the energy that the moving atom loses to one at rest, integrated over the impact area, and so is that area times half its loss in a head-on collision. It's for the elements' mean masses, and leaves out electronic stopping.", "values": [{"energy_eV": 100, "area_Å²": {"r²SCAN": 5.95, "LDA": 5.86, "PBE0": 5.95, "ωB97M-V": 5.98, "MP2": 5.94, "CCSD(T)": 6.01, "ZBL": 6.22, "Kr–C": 5.12, "Molière": 5.48}, "formulas'_errors_in_%_of_r²SCAN's_area": {"ZBL": 4.7, "Kr–C": -13.9, "Molière": -7.8}, "nuclear_stopping": {"Cs on Ta": {"energy_in_the_laboratory_eV": 173, "eV_Å²": {"r²SCAN": 504.0, "ZBL": 527.0}}, "Ta on Cs": {"energy_in_the_laboratory_eV": 236, "eV_Å²": {"r²SCAN": 686.0, "ZBL": 718.0}}}}, {"energy_eV": 300, "area_Å²": {"r²SCAN": 3.79, "LDA": 3.76, "PBE0": 3.8, "ωB97M-V": 3.81, "MP2": 3.8, "CCSD(T)": 3.82, "ZBL": 3.97, "Kr–C": 3.42, "Molière": 3.79}, "formulas'_errors_in_%_of_r²SCAN's_area": {"ZBL": 4.8, "Kr–C": -9.7, "Molière": 0.0}, "nuclear_stopping": {"Cs on Ta": {"energy_in_the_laboratory_eV": 520, "eV_Å²": {"r²SCAN": 964.0, "ZBL": 1010.0}}, "Ta on Cs": {"energy_in_the_laboratory_eV": 708, "eV_Å²": {"r²SCAN": 1310.0, "ZBL": 1370.0}}}}, {"energy_eV": 1000, "area_Å²": {"r²SCAN": 2.15, "LDA": 2.14, "PBE0": 2.15, "ωB97M-V": 2.15, "ZBL": 2.3, "Kr–C": 2.04, "Molière": 2.35}, "formulas'_errors_in_%_of_r²SCAN's_area": {"ZBL": 7.2, "Kr–C": -5.2, "Molière": 9.4}, "nuclear_stopping": {"Cs on Ta": {"energy_in_the_laboratory_eV": 1734, "eV_Å²": {"r²SCAN": 1820.0, "ZBL": 1950.0}}, "Ta on Cs": {"energy_in_the_laboratory_eV": 2361, "eV_Å²": {"r²SCAN": 2480.0, "ZBL": 2650.0}}}}, {"energy_eV": 3000, "area_Å²": {"r²SCAN": 1.2, "LDA": 1.2, "PBE0": 1.2, "ωB97M-V": 1.21, "ZBL": 1.3, "Kr–C": 1.17, "Molière": 1.38}, "formulas'_errors_in_%_of_r²SCAN's_area": {"ZBL": 8.2, "Kr–C": -3.1, "Molière": 14.7}, "nuclear_stopping": {"Cs on Ta": {"energy_in_the_laboratory_eV": 5203, "eV_Å²": {"r²SCAN": 3060.0, "ZBL": 3310.0}}, "Ta on Cs": {"energy_in_the_laboratory_eV": 7084, "eV_Å²": {"r²SCAN": 4170.0, "ZBL": 4510.0}}}}]}, "electronic_states": {"about": "In r²SCAN. The screening is the energy as a share of the bare nuclei's repulsion. The spin is the excess of electrons with one spin over those with the other, or 2S. Where S² is well over S(S + 1), the determinant mixes several spin states, and its spin needn't be the true ground state's. Other methods' spins are given where their lowest configuration's differs. A dipole is positive if the second atom's end is. The next configuration's energy is over the lowest's, and is given only where one that was run lies within 1 eV. It has to differ in its numbers of σ, π, δ or φ electrons, or of doubly filled orbitals.", "values": [{"distance_Å": 0.4, "screening": 0.059, "electrons": "44 σ, 52 π, 24 δ, 8 φ", "spin": 0, "S²": 0.0, "highest_filled_level_eV": -5.18, "dipole_D": 0.63, "starts_tried": 6}, {"distance_Å": 0.45, "screening": 0.0459, "electrons": "44 σ, 52 π, 24 δ, 8 φ", "spin": 0, "S²": 0.0, "highest_filled_level_eV": -3.76, "dipole_D": 4.84, "spin_in_other_methods": {"Hartree–Fock": 2}, "next_configuration_eV": 0.66, "starts_tried": 18}, {"distance_Å": 0.5, "screening": 0.0364, "electrons": "45 σ, 52 π, 24 δ, 7 φ", "spin": 2, "S²": 2.0, "highest_filled_level_eV": -4.63, "dipole_D": 2.62, "starts_tried": 21}, {"distance_Å": 0.6, "screening": 0.024, "electrons": "46 σ, 52 π, 24 δ, 6 φ", "spin": 0, "S²": 1.0, "highest_filled_level_eV": -4.4, "dipole_D": -2.24, "spin_in_other_methods": {"LDA": 2, "PBE0": 2, "ωB97M-V": 2, "Hartree–Fock": 2}, "next_configuration_eV": 0.84, "starts_tried": 22}, {"distance_Å": 0.7, "screening": 0.016, "electrons": "46 σ, 53 π, 24 δ, 5 φ", "spin": 2, "S²": 2.02, "highest_filled_level_eV": -2.63, "dipole_D": -5.39, "next_configuration_eV": 0.53, "starts_tried": 20}, {"distance_Å": 0.8, "screening": 0.0109, "electrons": "46 σ, 54 π, 24 δ, 4 φ", "spin": 2, "S²": 2.01, "highest_filled_level_eV": -3.76, "dipole_D": -5.88, "next_configuration_eV": 0.89, "starts_tried": 19}, {"distance_Å": 0.9, "screening": 0.00764, "electrons": "46 σ, 54 π, 24 δ, 4 φ", "spin": 2, "S²": 2.01, "highest_filled_level_eV": -4.13, "dipole_D": -5.36, "next_configuration_eV": 0.9, "starts_tried": 15}, {"distance_Å": 1.0, "screening": 0.00547, "electrons": "46 σ, 54 π, 24 δ, 4 φ", "spin": 2, "S²": 2.01, "highest_filled_level_eV": -4.11, "dipole_D": -4.2, "next_configuration_eV": 0.88, "starts_tried": 12}, {"distance_Å": 1.1, "screening": 0.00394, "electrons": "46 σ, 54 π, 24 δ, 4 φ", "spin": 2, "S²": 2.02, "highest_filled_level_eV": -4.06, "dipole_D": -2.93, "next_configuration_eV": 0.86, "starts_tried": 18}, {"distance_Å": 1.2, "screening": 0.00288, "electrons": "46 σ, 54 π, 24 δ, 4 φ", "spin": 2, "S²": 2.02, "highest_filled_level_eV": -4.13, "dipole_D": -1.96, "next_configuration_eV": 0.57, "starts_tried": 27}, {"distance_Å": 1.3, "screening": 0.00212, "electrons": "47 σ, 54 π, 23 δ, 4 φ", "spin": 4, "S²": 6.02, "highest_filled_level_eV": -4.25, "dipole_D": -1.04, "spin_in_other_methods": {"LDA": 0, "MP2": 0, "CCSD(T)": 0}, "next_configuration_eV": 0.27, "starts_tried": 26}, {"distance_Å": 1.4, "screening": 0.00155, "electrons": "48 σ, 54 π, 22 δ, 4 φ", "spin": 4, "S²": 6.02, "highest_filled_level_eV": -4.08, "dipole_D": -0.57, "next_configuration_eV": 0.18, "starts_tried": 22}, {"distance_Å": 1.5, "screening": 0.00112, "electrons": "48 σ, 54 π, 22 δ, 4 φ", "spin": 4, "S²": 6.02, "highest_filled_level_eV": -3.98, "dipole_D": -0.64, "next_configuration_eV": 0.76, "starts_tried": 23}, {"distance_Å": 1.6, "screening": 0.000801, "electrons": "48 σ, 54 π, 22 δ, 4 φ", "spin": 4, "S²": 6.02, "highest_filled_level_eV": -3.91, "dipole_D": -0.77, "next_configuration_eV": 0.94, "starts_tried": 23}, {"distance_Å": 1.8, "screening": 0.000401, "electrons": "48 σ, 54 π, 22 δ, 4 φ", "spin": 4, "S²": 6.03, "highest_filled_level_eV": -3.29, "dipole_D": -1.46, "next_configuration_eV": 0.89, "starts_tried": 23}, {"distance_Å": 2.0, "screening": 0.00019, "electrons": "48 σ, 54 π, 22 δ, 4 φ", "spin": 4, "S²": 6.04, "highest_filled_level_eV": -3.02, "dipole_D": -2.77, "spin_in_other_methods": {"Hartree–Fock": 6}, "next_configuration_eV": 0.32, "starts_tried": 21}, {"distance_Å": 2.2, "screening": 7.79e-05, "electrons": "48 σ, 54 π, 22 δ, 4 φ", "spin": 6, "S²": 12.01, "highest_filled_level_eV": -2.67, "dipole_D": -5.48, "spin_in_other_methods": {"LDA": 4, "PBE0": 4, "ωB97M-V": 4, "MP2": 4, "CCSD(T)": 4}, "next_configuration_eV": 0.1, "starts_tried": 21}, {"distance_Å": 2.4, "screening": 1.54e-05, "electrons": "48 σ, 54 π, 22 δ, 4 φ", "spin": 6, "S²": 12.01, "highest_filled_level_eV": -2.69, "dipole_D": -5.5, "spin_in_other_methods": {"LDA": 4, "PBE0": 4, "ωB97M-V": 4, "MP2": 4, "CCSD(T)": 4}, "next_configuration_eV": 0.13, "starts_tried": 21}, {"distance_Å": 2.6, "screening": -1.62e-05, "electrons": "49 σ, 54 π, 21 δ, 4 φ", "spin": 4, "S²": 6.04, "highest_filled_level_eV": -3.06, "dipole_D": -6.5, "spin_in_other_methods": {"Hartree–Fock": 6}, "next_configuration_eV": 0.03, "starts_tried": 21}, {"distance_Å": 2.8, "screening": -3.86e-05, "electrons": "49 σ, 54 π, 21 δ, 4 φ", "spin": 4, "S²": 6.05, "highest_filled_level_eV": -2.92, "dipole_D": -6.9, "spin_in_other_methods": {"Hartree–Fock": 6}, "next_configuration_eV": 0.2, "starts_tried": 21}]}, "convergence_with_the_basis": [{"distance_Å": 0.6, "r²SCAN_eV": {"double_zeta": 2344.8, "triple_zeta": 2309.2, "quadruple_zeta": 2296.3}, "triple_over_quadruple_in_%": 0.6}, {"distance_Å": 1.0, "r²SCAN_eV": {"double_zeta": 324.3, "triple_zeta": 316.0, "quadruple_zeta": 313.1}, "triple_over_quadruple_in_%": 0.9}, {"distance_Å": 1.6, "r²SCAN_eV": {"double_zeta": 29.39, "triple_zeta": 28.95, "quadruple_zeta": 28.58}, "triple_over_quadruple_in_%": 1.3}, {"distance_Å": 2.2, "r²SCAN_eV": {"double_zeta": 2.201, "triple_zeta": 2.048, "quadruple_zeta": 2.021}, "triple_over_quadruple_in_%": 1.4}], "against_VASP": {"about": "How close VASP's PAW files can come. These are other runs than those above: r²SCAN without spin and with Fermi smearing of 0.3 eV, for the pair and its atoms, so that both codes treat spin and occupations alike. The values are free energies. VASP had its PBE-made files, a cubic box of 11 Å and the stated cutoff. Its error is against PySCF with all electrons, and includes those of its frozen cores, its overlapping spheres, its cutoff and its box, and that of PySCF's basis. The box's reached 3.5% in tests with Cs, at 3 eV. VASP's error is given as a percentage only where the all-electron repulsion is over 3 eV. A null is a run that didn't converge or finish, as VASP's may not where its spheres overlap far.", "values": [{"distance_Å": 1.1, "all_electrons_eV": 206.3, "VASP_eV": {"Cs_sv and Ta at 400 eV": 129.6, "Cs_sv and Ta_pv at 400 eV": 179.5, "Cs_sv_GW and Ta_sv_GW at 900 eV": 213.0}, "error_in_%": {"Cs_sv and Ta at 400 eV": -37.2, "Cs_sv and Ta_pv at 400 eV": -13.0, "Cs_sv_GW and Ta_sv_GW at 900 eV": 3.2}}, {"distance_Å": 1.2, "all_electrons_eV": 137.7, "VASP_eV": {"Cs_sv and Ta at 400 eV": 100.6, "Cs_sv and Ta_pv at 400 eV": 128.9, "Cs_sv_GW and Ta_sv_GW at 900 eV": 151.8}, "error_in_%": {"Cs_sv and Ta at 400 eV": -26.9, "Cs_sv and Ta_pv at 400 eV": -6.4, "Cs_sv_GW and Ta_sv_GW at 900 eV": 10.2}}, {"distance_Å": 1.3, "all_electrons_eV": 93.24, "VASP_eV": {"Cs_sv and Ta at 400 eV": 76.57, "Cs_sv and Ta_pv at 400 eV": 91.94, "Cs_sv_GW and Ta_sv_GW at 900 eV": 106.1}, "error_in_%": {"Cs_sv and Ta at 400 eV": -17.9, "Cs_sv and Ta_pv at 400 eV": -1.4, "Cs_sv_GW and Ta_sv_GW at 900 eV": 13.8}}, {"distance_Å": 1.4, "all_electrons_eV": 63.0, "VASP_eV": {"Cs_sv and Ta at 400 eV": 57.28, "Cs_sv and Ta_pv at 400 eV": 65.06, "Cs_sv_GW and Ta_sv_GW at 900 eV": 72.48}, "error_in_%": {"Cs_sv and Ta at 400 eV": -9.1, "Cs_sv and Ta_pv at 400 eV": 3.3, "Cs_sv_GW and Ta_sv_GW at 900 eV": 15.1}}, {"distance_Å": 1.5, "all_electrons_eV": 42.62, "VASP_eV": {"Cs_sv and Ta at 400 eV": 41.96, "Cs_sv and Ta_pv at 400 eV": 45.51, "Cs_sv_GW and Ta_sv_GW at 900 eV": 48.6}, "error_in_%": {"Cs_sv and Ta at 400 eV": -1.5, "Cs_sv and Ta_pv at 400 eV": 6.8, "Cs_sv_GW and Ta_sv_GW at 900 eV": 14.0}}, {"distance_Å": 1.6, "all_electrons_eV": 28.75, "VASP_eV": {"Cs_sv and Ta at 400 eV": 30.01, "Cs_sv and Ta_pv at 400 eV": 31.38, "Cs_sv_GW and Ta_sv_GW at 900 eV": 32.05}, "error_in_%": {"Cs_sv and Ta at 400 eV": 4.4, "Cs_sv and Ta_pv at 400 eV": 9.1, "Cs_sv_GW and Ta_sv_GW at 900 eV": 11.5}}, {"distance_Å": 1.8, "all_electrons_eV": 12.72, "VASP_eV": {"Cs_sv and Ta at 400 eV": 14.23, "Cs_sv and Ta_pv at 400 eV": 14.22, "Cs_sv_GW and Ta_sv_GW at 900 eV": 13.59}, "error_in_%": {"Cs_sv and Ta at 400 eV": 11.9, "Cs_sv and Ta_pv at 400 eV": 11.8, "Cs_sv_GW and Ta_sv_GW at 900 eV": 6.9}}, {"distance_Å": 2.0, "all_electrons_eV": 5.198, "VASP_eV": {"Cs_sv and Ta at 400 eV": 6.072, "Cs_sv and Ta_pv at 400 eV": 5.983, "Cs_sv_GW and Ta_sv_GW at 900 eV": 5.58}, "error_in_%": {"Cs_sv and Ta at 400 eV": 16.8, "Cs_sv and Ta_pv at 400 eV": 15.1, "Cs_sv_GW and Ta_sv_GW at 900 eV": 7.3}}, {"distance_Å": 2.2, "all_electrons_eV": 1.77, "VASP_eV": {"Cs_sv and Ta at 400 eV": 2.236, "Cs_sv and Ta_pv at 400 eV": 2.214, "Cs_sv_GW and Ta_sv_GW at 900 eV": 1.967}}, {"distance_Å": 2.4, "all_electrons_eV": 0.254, "VASP_eV": {"Cs_sv and Ta at 400 eV": 0.509, "Cs_sv and Ta_pv at 400 eV": 0.536, "Cs_sv_GW and Ta_sv_GW at 900 eV": 0.374}}]}, "notes_on_the_results": {"doubts": ["At 2, 2.2 Å a coupled-cluster amplitude is over 0.25, so one determinant describes the pair poorly, and MP2 and CCSD(T) are less sure there."]}, "run_times": ["a free atom's levels in PySCF, in r²SCAN and then Hartree–Fock, to choose its frozen core, 2 runs (1 atoms): 6 to 37 s each on 16 vCPUs (AMD EPYC).", "all-electron runs of a free atom in PySCF: a search of its configurations in r²SCAN, and then LDA, PBE0, ωB97M-V, Hartree–Fock, MP2 and CCSD(T), 2 runs (1 atoms): 43 to 388 s each on 16 vCPUs (AMD EPYC, Intel Xeon).", "all-electron runs of the pair at each distance in PySCF: a search of its configurations in r²SCAN, and then LDA, PBE0, ωB97M-V, Hartree–Fock, MP2 and CCSD(T) (2 atoms): 14,295 s on 32 vCPUs (AMD EPYC).", "a search of the pair's configurations, in all-electron Hartree–Fock in PySCF (2 atoms): 8,298 s on 32 vCPUs (AMD EPYC).", "all-electron runs of a free atom in PySCF, from each high-spin filling of its s and d orbitals: r²SCAN, LDA, PBE0, ωB97M-V, Hartree–Fock, MP2 and CCSD(T) (1 atoms): 281 s on 16 vCPUs (Intel Xeon).", "all-electron r²SCAN single points without spin in PySCF, of the pair and its atoms (2 atoms): 426 s on 16 vCPUs (AMD EPYC)."]}